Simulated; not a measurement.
{"formula": "MgCd3Te4", "space_group": "Amm2", "property": "point defect", "of": {"defect": "Te vacancy", "site": ["Te", "2b", 0.5, 0, 0.6239]}, "method": {"name": "DD-RSH-CAM supercell at one k-point, with the atoms held where r²SCAN+rVV10 left them after a search in PBEsol, and corrected for its size", "program": "VASP 6.6.1, with our DFT code for the band gap and the permittivities, and pydefect 0.10.1 for the correction", "known_error": "Seven anion vacancies' levels were 0.2 eV from measured ones on average."}, "notes": ["VASP then ran DD-RSH-CAM on four of the defect's structures and on the perfect cell, with the atoms held. Those are the states that were stable in r²SCAN or might become so, and the hybrid hasn't tested any other charge. The valence-band top is the perfect cell's highest level, moved by r²SCAN's step from its k-point to the true top, and the gap of 2.4 eV is DD-RSH-CAM's by our DFT code. These values leave out spin–orbit coupling, which narrows the ground state's gap by 0.25 eV. DD-RSH-CAM's share of exact exchange falls from 100% at short range to 15% at long range, which is the inverse of the crystal's electronic permittivity, and is half way between at 0.4 Å.", "The remaining notes are on the crystal's structure and ground state.", "The gap in r²SCAN+rVV10 is typically 20 to 30% too narrow, by our tests.", "With spin–orbit coupling a gap in r²SCAN+rVV10 is usually too narrow, so it needn't be nearer the real one than the gap without."], "caution": "Some of these results are doubtful; see the notes after them.", "values": {"host_band_gap_eV": 2.38, "stable_charges": [2, 0], "further_charges_may_be_stable": true, "transition_levels": [{"charges": "+2/0", "above_valence_band_eV": 1.27, "below_conduction_band_eV": 1.11}]}, "structure": {"cell": {"a": 4.596, "b": 9.184, "c": 12.992}, "sites": [["Mg", "2a", 0, 0, 0], ["Cd", "2a", 0, 0, 0.498], ["Cd", "4e", 0.5, 0.2488, 0.249], ["Te", "2b", 0.5, 0, 0.1212], ["Te", "2b", 0.5, 0, 0.6239], ["Te", "4d", 0, 0.247, 0.8752]], "relaxed_in": "r²SCAN+rVV10", "starting_structure": "a calculated one, made by putting other elements into a structure from the Materials Project or the Crystallography Open Database and relaxing it with the learned potential PET-OMat"}, "ground_state": {"method": "r²SCAN+rVV10", "program": "our DFT code", "energy_above_hull_meV_per_atom": 2, "magnetic_order": "none"}, "notes_on_the_results": {"notes": ["Charges from +2 to 0 were calculated, in a supercell of 48 atoms whose images lie 12.2 Å apart. There, at one mean-value k-point, away from Γ, VASP relaxed nine defect structures with PBEsol, and then, with r²SCAN+rVV10, the best at each charge that the defect held. A relaxation stops, often at its first step in the second functional, once it is predicted to gain under 4 meV more in the first or 8 meV in the second, and that gain is counted. One that runs out of steps may have up to 50 meV left. The size correction (after Kumagai and Oba) uses a static permittivity of 9.5. Of three sites it is on the one that is lowest at a charge of +2, by 0.16 and 0.34 eV in PBEsol. Its other charges were started only there, and on another site its levels may differ.", "As the Fermi level rises through the gap, the defect's charge seems to go from +2 to 0. (+2/0) lies 1.27 eV above the valence-band top and 1.11 eV below the conduction-band bottom. It takes more than one electron at once (negative U), and there the charge +1 lies 0.43 eV higher. No negative state was found to be stable in the gap.", "Counting from the valence-band top, the study from r²SCAN+rVV10's energies, in HSE06's gap of 1.9 eV, has (+2/0) at 0.92 eV. That puts (+2/0) 1.00 eV below HSE06's conduction-band bottom.", "At a charge of +2, its 4 nearest Cd (at first 2.82 Å away) move about 0.7 Å outwards. At a charge of 0, its 4 nearest Cd (at first 2.82 Å away) move by up to 0.6 Å outwards and 0.8 Å inwards.", "No run was made at a negative charge, since the search stops where PBEsol shows no level of the defect's own for more electrons, so such a state isn't ruled out.", "The study in r²SCAN has these doubts, which the hybrid hasn't tested. A separate search, for the crystal's doping limits, found this defect lower, with a formation energy at the valence-band top of 5.27 eV at a charge of −2, though perhaps on another site. So a stable charge or a level may be missing or wrong here."]}, "run_times": {"this_property": ["Our DFT code, r²SCAN DFPT permittivity and Born charges with their ground state (8 atoms, 54 k-points, 250-point k-mesh for the density and further k-points of its own for the field's response): 83 s on 16 vCPUs (AMD EPYC).", "Our DFT code, RPA@r²SCAN dielectric matrix at one q-point with its ground state (8 atoms, 2 k-points, 1,144 empty bands, 150 eV screening cutoff): 20 s on 16 vCPUs (AMD EPYC).", "Our DFT code, DD-RSH-CAM single point (8 atoms, 45 k-points): 55 s on 16 vCPUs (AMD EPYC).", "Our DFT code, DD-RSH-CAM's screened stand-in single point with band energies (8 atoms, 45 k-points, bands at 1 k-point): 72 s on 16 vCPUs (AMD EPYC).", "Our DFT code, r²SCAN single point, 2 runs (8 atoms): 6 s (32 k-points) and 13 s (128 k-points) on 4 vCPUs (AMD EPYC).", "Our DFT code, r²SCAN single point with band energies, 3 runs (8 atoms): from 6 s (32 k-points, bands at 10 k-points) to 23 s (32 k-points, bands at 63 k-points) on 4 vCPUs, summing to 42 s.", "Our DFT code, HSE06 single point with band energies (8 atoms, 45 k-points, bands at 1 k-point): 48 s on 16 vCPUs (AMD EPYC).", "Our DFT code, r²SCAN DFPT Γ-point phonons, permittivity and Born charges with their ground state (8 atoms, 54 k-points, 250-point k-mesh for the density and further k-points of its own for the field's response): 3.9 min on 4 vCPUs (AMD EPYC 9R45).", "pydefect, finite-size charge corrections, 15 runs: 2 to 4 s each on 4 vCPUs, summing to 44 s.", "Its runs, timed or not, include those on the perfect crystal, and the semilocal search for the defect's structures."]}}